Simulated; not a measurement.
{"material": "Bi in Ti", "family": "solutes and basal stacking faults in ruthenium and titanium", "design": {"metal": "Ti", "solute": "Bi"}, "subject": "A solute's effect on the basal stacking fault I₂ of an hcp metal", "method": "The DFT code: r²SCAN with PAW at 420 eV and Gaussian smearing of 0.2 eV, extrapolated to none. Periodic stacks of six basal layers of four atoms, with and without the intrinsic fault I₂, have their atoms relaxed in a fixed cell, on a mesh of 17×17×6 k-points in Ru and 15×15×6 in Ti. A solute's volume comes from the stress in a crystal of 96 atoms, which the learned potential PET-OMat (for Ru) or PET-MAD (for Ti) relaxes first. V, Cr, Mn, Fe and Co are given a starting spin. If that potential finds that a rattle lowers any stack with the solute, all four start from its rattled minima, on a coarser mesh.", "check_against_measurements": {"summary": "No measured slope was found for any hcp metal, so the checks are on others. Five solutes' slopes in Cu and Ag were off by 60% of their size, and the ratio between two pure fcc metals' faults by about 30%. A sixth slope, of Mg in Al (Kritzinger 1967), whose measured change is within its own error, was missed by 36 mJ/m² for each at.%. The one hcp metal with a measured fault, Co, came out with the wrong sign (−75 mJ/m², against 27, Korner 1983), and so isn't offered.", "properties": {"slope of the stacking-fault energy": {"bar": "unchecked", "least_change_taken_as_resolved": "20 mJ/m² per at.%"}}}, "limits": "All is at 0 K. The solute takes the place of a metal atom and lies at random, so it doesn't gather at the fault, and whether it would dissolve or precipitate isn't tested. Each solute has six images of itself two bond lengths away in its layer, with their spins parallel, and the slope is that between 0 and 4.2 at.%. A solute with spin starts from one state in each cell, and no lower one is sought.", "values": [{"property": "volume that one dissolved atom adds", "value": 6.766, "unit": "Å³"}, {"property": "stacking-fault energy of the pure metal", "value": 349.498, "unit": "mJ/m²"}, {"property": "slope of the stacking-fault energy", "value": -35.956, "unit": "mJ/m² per at.%"}], "report": "Ti is hcp here, with a = 2.935 Å, c = 4.637 Å and a bulk modulus of 118 GPa.\nIn the grain, Bi (in place of one Ti, 12 neighbours at 2.94–2.98 Å and the next at 4.16) changes the volume by +6.77 Å³, or +39% of one Ti atom's. The learned potential PET-MAD relaxed that cell, and r²SCAN relaxed it further.\nAt 0 K, the intrinsic stacking fault of pure Ti costs 349.5 mJ/m². With Bi as a quarter of the first, second or third layer from the fault, it costs 79.7, 195.0 or 324.3. Their mean, 199.7, stands for a random solution of 4.2 at.%, at that solution's own volume, so each at.% changes the fault's energy by -35.96 mJ/m².", "cells": [{"cell": "clean grain", "k_mesh": [5, 5, 4], "energy_eV": -240419.26746947475, "stress_GPa": [[-0.0823, -0.0, 0.0], [-0.0, -0.0823, 0.0], [0.0, 0.0, -0.0944]], "total_site_moment_bohr_magnetons": 0.0, "start_made_by": "the ideal lattice", "start_angstrom": {"symbols": ["Ti", "Ti", "Ti", "Ti", "Ti", "Ti", "Ti", "Ti", "Ti", "Ti", "Ti", "Ti", "Ti", "Ti", "Ti", "Ti", "Ti", "Ti", "Ti", "Ti", "Ti", "Ti", "Ti", "Ti", "Ti", "Ti", "Ti", "Ti", "Ti", "Ti", "Ti", "Ti", "Ti", "Ti", "Ti", "Ti", "Ti", "Ti", "Ti", "Ti", "Ti", "Ti", "Ti", "Ti", "Ti", "Ti", "Ti", "Ti", "Ti", "Ti", "Ti", "Ti", "Ti", "Ti", "Ti", "Ti", "Ti", "Ti", "Ti", "Ti", "Ti", "Ti", "Ti", "Ti", "Ti", "Ti", "Ti", "Ti", "Ti", "Ti", "Ti", "Ti", "Ti", "Ti", "Ti", "Ti", "Ti", "Ti", "Ti", "Ti", "Ti", "Ti", "Ti", "Ti", "Ti", "Ti", "Ti", "Ti", "Ti", "Ti", "Ti", "Ti", "Ti", "Ti", "Ti", "Ti"], "cell": [[11.7404, 0.0, 0.0], [-5.8702, 10.167485, 0.0], [0.0, 0.0, 13.9107]], "positions": [[0.0, 0.0, 0.0], [0.0, 1.694581, 2.31845], [0.0, 0.0, 4.6369], [0.0, 1.694581, 6.95535], [0.0, 0.0, 9.2738], [0.0, 1.694581, 11.59225], [-1.46755, 2.541871, 0.0], [-1.46755, 4.236452, 2.31845], [-1.46755, 2.541871, 4.6369], [-1.46755, 4.236452, 6.95535], [-1.46755, 2.541871, 9.2738], [-1.46755, 4.236452, 11.59225], [-2.9351, 5.083742, 0.0], [-2.9351, 6.778323, 2.31845], [-2.9351, 5.083742, 4.6369], [-2.9351, 6.778323, 6.95535], [-2.9351, 5.083742, 9.2738], [-2.9351, 6.778323, 11.59225], [-4.40265, 7.625613, 0.0], [-4.40265, 9.320194, 2.31845], [-4.40265, 7.625613, 4.6369], [-4.40265, 9.320194, 6.95535], [-4.40265, 7.625613, 9.2738], [-4.40265, 9.320194, 11.59225], [2.9351, 0.0, 0.0], [2.9351, 1.694581, 2.31845], [2.9351, 0.0, 4.6369], [2.9351, 1.694581, 6.95535], [2.9351, 0.0, 9.2738], [2.9351, 1.694581, 11.59225], [1.46755, 2.541871, 0.0], [1.46755, 4.236452, 2.31845], [1.46755, 2.541871, 4.6369], [1.46755, 4.236452, 6.95535], [1.46755, 2.541871, 9.2738], [1.46755, 4.236452, 11.59225], [0.0, 5.083742, 0.0], [0.0, 6.778323, 2.31845], [0.0, 5.083742, 4.6369], [0.0, 6.778323, 6.95535], [0.0, 5.083742, 9.2738], [0.0, 6.778323, 11.59225], [-1.46755, 7.625613, 0.0], [-1.46755, 9.320194, 2.31845], [-1.46755, 7.625613, 4.6369], [-1.46755, 9.320194, 6.95535], [-1.46755, 7.625613, 9.2738], [-1.46755, 9.320194, 11.59225], [5.8702, 0.0, 0.0], [5.8702, 1.694581, 2.31845], [5.8702, 0.0, 4.6369], [5.8702, 1.694581, 6.95535], [5.8702, 0.0, 9.2738], [5.8702, 1.694581, 11.59225], [4.40265, 2.541871, 0.0], [4.40265, 4.236452, 2.31845], [4.40265, 2.541871, 4.6369], [4.40265, 4.236452, 6.95535], [4.40265, 2.541871, 9.2738], [4.40265, 4.236452, 11.59225], [2.9351, 5.083742, 0.0], [2.9351, 6.778323, 2.31845], [2.9351, 5.083742, 4.6369], [2.9351, 6.778323, 6.95535], [2.9351, 5.083742, 9.2738], [2.9351, 6.778323, 11.59225], [1.46755, 7.625613, 0.0], [1.46755, 9.320194, 2.31845], [1.46755, 7.625613, 4.6369], [1.46755, 9.320194, 6.95535], [1.46755, 7.625613, 9.2738], [1.46755, 9.320194, 11.59225], [8.8053, 0.0, 0.0], [8.8053, 1.694581, 2.31845], [8.8053, 0.0, 4.6369], [8.8053, 1.694581, 6.95535], [8.8053, 0.0, 9.2738], [8.8053, 1.694581, 11.59225], [7.33775, 2.541871, 0.0], [7.33775, 4.236452, 2.31845], [7.33775, 2.541871, 4.6369], [7.33775, 4.236452, 6.95535], [7.33775, 2.541871, 9.2738], [7.33775, 4.236452, 11.59225], [5.8702, 5.083742, 0.0], [5.8702, 6.778323, 2.31845], [5.8702, 5.083742, 4.6369], [5.8702, 6.778323, 6.95535], [5.8702, 5.083742, 9.2738], [5.8702, 6.778323, 11.59225], [4.40265, 7.625613, 0.0], [4.40265, 9.320194, 2.31845], [4.40265, 7.625613, 4.6369], [4.40265, 9.320194, 6.95535], [4.40265, 7.625613, 9.2738], [4.40265, 9.320194, 11.59225]]}, "relaxed_by_dft_angstrom": {"symbols": ["Ti", "Ti", "Ti", "Ti", "Ti", "Ti", "Ti", "Ti", "Ti", "Ti", "Ti", "Ti", "Ti", "Ti", "Ti", "Ti", "Ti", "Ti", "Ti", "Ti", "Ti", "Ti", "Ti", "Ti", "Ti", "Ti", "Ti", "Ti", "Ti", "Ti", "Ti", "Ti", "Ti", "Ti", "Ti", "Ti", "Ti", "Ti", "Ti", "Ti", "Ti", "Ti", "Ti", "Ti", "Ti", "Ti", "Ti", "Ti", "Ti", "Ti", "Ti", "Ti", "Ti", "Ti", "Ti", "Ti", "Ti", "Ti", "Ti", "Ti", "Ti", "Ti", "Ti", "Ti", "Ti", "Ti", "Ti", "Ti", "Ti", "Ti", "Ti", "Ti", "Ti", "Ti", "Ti", "Ti", "Ti", "Ti", "Ti", "Ti", "Ti", "Ti", "Ti", "Ti", "Ti", "Ti", "Ti", "Ti", "Ti", "Ti", "Ti", "Ti", "Ti", "Ti", "Ti", "Ti"], "cell": [[11.7404, 0.0, 0.0], [-5.8702, 10.167485, 0.0], [0.0, 0.0, 13.9107]], "positions": [[-0.0, -0.0, -0.0], [0.0, 1.694581, 2.31845], [-0.0, -0.0, 4.6369], [0.0, 1.694581, 6.95535], [-0.0, -0.0, 9.2738], [0.0, 1.694581, 11.59225], [-1.46755, 2.541871, -0.0], [-1.46755, 4.236452, 2.31845], [-1.46755, 2.541871, 4.6369], [-1.46755, 4.236452, 6.95535], [-1.46755, 2.541871, 9.2738], [-1.46755, 4.236452, 11.59225], [-2.9351, 5.083742, -0.0], [-2.9351, 6.778323, 2.31845], [-2.9351, 5.083742, 4.6369], [-2.9351, 6.778323, 6.95535], [-2.9351, 5.083742, 9.2738], [-2.9351, 6.778323, 11.59225], [-4.40265, 7.625613, -0.0], [-4.40265, 9.320194, 2.31845], [-4.40265, 7.625613, 4.6369], [-4.40265, 9.320194, 6.95535], [-4.40265, 7.625613, 9.2738], [-4.40265, 9.320194, 11.59225], [2.9351, -0.0, -0.0], [2.9351, 1.694581, 2.31845], [2.9351, -0.0, 4.6369], [2.9351, 1.694581, 6.95535], [2.9351, -0.0, 9.2738], [2.9351, 1.694581, 11.59225], [1.46755, 2.541871, -0.0], [1.46755, 4.236452, 2.31845], [1.46755, 2.541871, 4.6369], [1.46755, 4.236452, 6.95535], [1.46755, 2.541871, 9.2738], [1.46755, 4.236452, 11.59225], [-0.0, 5.083742, -0.0], [-0.0, 6.778323, 2.31845], [-0.0, 5.083742, 4.6369], [-0.0, 6.778323, 6.95535], [-0.0, 5.083742, 9.2738], [-0.0, 6.778323, 11.59225], [-1.46755, 7.625613, -0.0], [-1.46755, 9.320194, 2.31845], [-1.46755, 7.625613, 4.6369], [-1.46755, 9.320194, 6.95535], [-1.46755, 7.625613, 9.2738], [-1.46755, 9.320194, 11.59225], [5.8702, -0.0, -0.0], [5.8702, 1.694581, 2.31845], [5.8702, -0.0, 4.6369], [5.8702, 1.694581, 6.95535], [5.8702, -0.0, 9.2738], [5.8702, 1.694581, 11.59225], [4.40265, 2.541871, -0.0], [4.40265, 4.236452, 2.31845], [4.40265, 2.541871, 4.6369], [4.40265, 4.236452, 6.95535], [4.40265, 2.541871, 9.2738], [4.40265, 4.236452, 11.59225], [2.9351, 5.083742, -0.0], [2.9351, 6.778323, 2.31845], [2.9351, 5.083742, 4.6369], [2.9351, 6.778323, 6.95535], [2.9351, 5.083742, 9.2738], [2.9351, 6.778323, 11.59225], [1.46755, 7.625613, -0.0], [1.46755, 9.320194, 2.31845], [1.46755, 7.625613, 4.6369], [1.46755, 9.320194, 6.95535], [1.46755, 7.625613, 9.2738], [1.46755, 9.320194, 11.59225], [8.8053, -0.0, -0.0], [8.8053, 1.694581, 2.31845], [8.8053, -0.0, 4.6369], [8.8053, 1.694581, 6.95535], [8.8053, -0.0, 9.2738], [8.8053, 1.694581, 11.59225], [7.33775, 2.541871, -0.0], [7.33775, 4.236452, 2.31845], [7.33775, 2.541871, 4.6369], [7.33775, 4.236452, 6.95535], [7.33775, 2.541871, 9.2738], [7.33775, 4.236452, 11.59225], [5.8702, 5.083742, -0.0], [5.8702, 6.778323, 2.31845], [5.8702, 5.083742, 4.6369], [5.8702, 6.778323, 6.95535], [5.8702, 5.083742, 9.2738], [5.8702, 6.778323, 11.59225], [4.40265, 7.625613, -0.0], [4.40265, 9.320194, 2.31845], [4.40265, 7.625613, 4.6369], [4.40265, 9.320194, 6.95535], [4.40265, 7.625613, 9.2738], [4.40265, 9.320194, 11.59225]]}}, {"cell": "grain with one Bi", "site": "in place of one Ti, 12 neighbours at 2.94–2.98 Å and the next at 4.16", "energy_from_the_grain_eV": 0.0, "k_mesh": [5, 5, 4], "energy_eV": -250326.17039511792, "stress_GPa": [[-0.4597, 0.0, -0.0], [0.0, -0.4597, -0.0], [-0.0, -0.0, -0.7758]], "total_site_moment_bohr_magnetons": 0.0, "start_made_by": "relaxation in the learned potential PET-MAD", "start_angstrom": {"symbols": ["Bi", "Ti", "Ti", "Ti", "Ti", "Ti", "Ti", "Ti", "Ti", "Ti", "Ti", "Ti", "Ti", "Ti", "Ti", "Ti", "Ti", "Ti", "Ti", "Ti", "Ti", "Ti", "Ti", "Ti", "Ti", "Ti", "Ti", "Ti", "Ti", "Ti", "Ti", "Ti", "Ti", "Ti", "Ti", "Ti", "Ti", "Ti", "Ti", "Ti", "Ti", "Ti", "Ti", "Ti", "Ti", "Ti", "Ti", "Ti", "Ti", "Ti", "Ti", "Ti", "Ti", "Ti", "Ti", "Ti", "Ti", "Ti", "Ti", "Ti", "Ti", "Ti", "Ti", "Ti", "Ti", "Ti", "Ti", "Ti", "Ti", "Ti", "Ti", "Ti", "Ti", "Ti", "Ti", "Ti", "Ti", "Ti", "Ti", "Ti", "Ti", "Ti", "Ti", "Ti", "Ti", "Ti", "Ti", "Ti", "Ti", "Ti", "Ti", "Ti", "Ti", "Ti", "Ti", "Ti"], "cell": [[11.7404, 0.0, 0.0], [-5.8702, 10.167485, 0.0], [0.0, 0.0, 13.9107]], "positions": [[0.000944, 0.003896, 0.004883], [0.000944, 1.72682, 2.371845], [0.000944, 0.003896, 4.626586], [0.000944, 1.692759, 6.960233], [0.000944, 0.003896, 9.29388], [0.000944, 1.72682, 11.548621], [-1.522154, 2.565548, 0.004883], [-1.468575, 4.231979, 2.327229], [-1.464437, 2.548386, 4.653793], [-1.462536, 4.245858, 6.960233], [-1.464437, 2.548386, 9.266673], [-1.468575, 4.231979, 11.593237], [-2.915643, 5.098327, 0.004883], [-2.942388, 6.784698, 2.327229], [-2.9389, 5.0849, 4.641652], [-2.927349, 6.782989, 6.960233], [-2.9389, 5.0849, 9.278814], [-2.942388, 6.784698, 11.593237], [-4.412349, 7.571513, 0.004883], [-4.377161, 9.309919, 2.371845], [-4.398354, 7.630079, 4.653793], [-4.406658, 9.32695, 6.960233], [-4.398354, 7.630079, 9.266673], [-4.377161, 9.309919, 11.548621], [2.980949, 0.042112, 0.004883], [2.9672, 1.716465, 2.363973], [2.937228, 0.000709, 4.653793], [2.938758, 1.700044, 6.960233], [2.937228, 0.000709, 9.266673], [2.9672, 1.716465, 11.556493], [1.524042, 2.565548, 0.004883], [1.470463, 4.231979, 2.327229], [1.466325, 2.548386, 4.653793], [1.464425, 4.245858, 6.960233], [1.466325, 2.548386, 9.266673], [1.470463, 4.231979, 11.593237], [0.000944, 5.056282, 0.004883], [0.000944, 6.782219, 2.304387], [0.000944, 5.090766, 4.636647], [0.000944, 6.782219, 6.960233], [0.000944, 5.090766, 9.283819], [0.000944, 6.782219, 11.61608], [-1.493761, 7.645188, 0.004883], [-1.472869, 9.329981, 2.327229], [-1.463898, 7.627946, 4.636647], [-1.463869, 9.317811, 6.960233], [-1.463898, 7.627946, 9.283819], [-1.472869, 9.329981, 11.593237], [5.871144, -0.017481, 0.004883], [5.871144, 1.700258, 2.317817], [5.871144, 0.009374, 4.641652], [5.871144, 1.693909, 6.960233], [5.871144, 0.009374, 9.278814], [5.871144, 1.700258, 11.602649], [4.395133, 2.540882, 0.004883], [4.405137, 4.239458, 2.317817], [4.411246, 2.550185, 4.651479], [4.399638, 4.242632, 6.960233], [4.411246, 2.550185, 9.268987], [4.405137, 4.239458, 11.602649], [2.917531, 5.098327, 0.004883], [2.944277, 6.784698, 2.327229], [2.940788, 5.0849, 4.641652], [2.929237, 6.782989, 6.960233], [2.940788, 5.0849, 9.278814], [2.944277, 6.784698, 11.593237], [1.495649, 7.645188, 0.004883], [1.474757, 9.329981, 2.327229], [1.465786, 7.627946, 4.636647], [1.465757, 9.317811, 6.960233], [1.465786, 7.627946, 9.283819], [1.474757, 9.329981, 11.593237], [8.76134, 0.042112, 0.004883], [8.775088, 1.716465, 2.363973], [8.805061, 0.000709, 4.653793], [8.80353, 1.700044, 6.960233], [8.805061, 0.000709, 9.266673], [8.775088, 1.716465, 11.556493], [7.347156, 2.540882, 0.004883], [7.337152, 4.239458, 2.317817], [7.331043, 2.550185, 4.651479], [7.34265, 4.242632, 6.960233], [7.331043, 2.550185, 9.268987], [7.337152, 4.239458, 11.602649], [5.871144, 5.097409, 0.004883], [5.871144, 6.746243, 2.363973], [5.871144, 5.078803, 4.651479], [5.871144, 6.779086, 6.960233], [5.871144, 5.078803, 9.268987], [5.871144, 6.746243, 11.556493], [4.414238, 7.571513, 0.004883], [4.379049, 9.309919, 2.371845], [4.400242, 7.630079, 4.653793], [4.408546, 9.32695, 6.960233], [4.400242, 7.630079, 9.266673], [4.379049, 9.309919, 11.548621]]}, "relaxed_by_dft_angstrom": {"symbols": ["Bi", "Ti", "Ti", "Ti", "Ti", "Ti", "Ti", "Ti", "Ti", "Ti", "Ti", "Ti", "Ti", "Ti", "Ti", "Ti", "Ti", "Ti", "Ti", "Ti", "Ti", "Ti", "Ti", "Ti", "Ti", "Ti", "Ti", "Ti", "Ti", "Ti", "Ti", "Ti", "Ti", "Ti", "Ti", "Ti", "Ti", "Ti", "Ti", "Ti", "Ti", "Ti", "Ti", "Ti", "Ti", "Ti", "Ti", "Ti", "Ti", "Ti", "Ti", "Ti", "Ti", "Ti", "Ti", "Ti", "Ti", "Ti", "Ti", "Ti", "Ti", "Ti", "Ti", "Ti", "Ti", "Ti", "Ti", "Ti", "Ti", "Ti", "Ti", "Ti", "Ti", "Ti", "Ti", "Ti", "Ti", "Ti", "Ti", "Ti", "Ti", "Ti", "Ti", "Ti", "Ti", "Ti", "Ti", "Ti", "Ti", "Ti", "Ti", "Ti", "Ti", "Ti", "Ti", "Ti"], "cell": [[11.7404, 0.0, 0.0], [-5.8702, 10.167485, 0.0], [0.0, 0.0, 13.9107]], "positions": [[0.000944, 0.003896, 0.004883], [0.000944, 1.731035, 2.386563], [0.000944, 0.003896, 4.619745], [0.000944, 1.689175, 6.960233], [0.000944, 0.003896, 9.300721], [0.000944, 1.731035, 11.533903], [-1.509909, 2.567834, 0.004883], [-1.473286, 4.232306, 2.33527], [-1.465189, 2.548222, 4.653122], [-1.464228, 4.246377, 6.960233], [-1.465189, 2.548222, 9.267344], [-1.473286, 4.232306, 11.585196], [-2.922987, 5.094087, 0.004883], [-2.944461, 6.780455, 2.33527], [-2.939091, 5.084789, 4.644986], [-2.927746, 6.781264, 6.960233], [-2.939091, 5.084789, 9.27548], [-2.944461, 6.780455, 11.585196], [-4.404247, 7.580975, 0.004883], [-4.37351, 9.307812, 2.386563], [-4.398872, 7.629509, 4.653122], [-4.409761, 9.328741, 6.960233], [-4.398872, 7.629509, 9.267344], [-4.37351, 9.307812, 11.533903], [2.976806, 0.030364, 0.004883], [2.97486, 1.720887, 2.359956], [2.937462, 0.001442, 4.653122], [2.934793, 1.697754, 6.960233], [2.937462, 0.001442, 9.267344], [2.97486, 1.720887, 11.56051], [1.511797, 2.567834, 0.004883], [1.475174, 4.232306, 2.33527], [1.467078, 2.548222, 4.653122], [1.466117, 4.246377, 6.960233], [1.467078, 2.548222, 9.267344], [1.475174, 4.232306, 11.585196], [0.000944, 5.073658, 0.004883], [0.000944, 6.782219, 2.307821], [0.000944, 5.091954, 4.636476], [0.000944, 6.782219, 6.960233], [0.000944, 5.091954, 9.28399], [0.000944, 6.782219, 11.612645], [-1.478713, 7.6365, 0.004883], [-1.470231, 9.333897, 2.33527], [-1.462869, 7.627352, 4.636476], [-1.462573, 9.319017, 6.960233], [-1.462869, 7.627352, 9.28399], [-1.470231, 9.333897, 11.585196], [5.871144, -0.009, 0.004883], [5.871144, 1.70961, 2.324373], [5.871144, 0.009595, 4.644986], [5.871144, 1.692569, 6.960233], [5.871144, 0.009595, 9.27548], [5.871144, 1.70961, 11.596093], [4.416137, 2.553009, 0.004883], [4.413235, 4.234782, 2.324373], [4.411415, 2.550283, 4.655652], [4.398477, 4.243302, 6.960233], [4.411415, 2.550283, 9.264814], [4.413235, 4.234782, 11.596093], [2.924876, 5.094087, 0.004883], [2.946349, 6.780455, 2.33527], [2.940979, 5.084789, 4.644986], [2.929634, 6.781264, 6.960233], [2.940979, 5.084789, 9.27548], [2.946349, 6.780455, 11.585196], [1.480602, 7.6365, 0.004883], [1.472119, 9.333897, 2.33527], [1.464757, 7.627352, 4.636476], [1.464461, 9.319017, 6.960233], [1.464757, 7.627352, 9.28399], [1.472119, 9.333897, 11.585196], [8.765482, 0.030364, 0.004883], [8.767428, 1.720887, 2.359956], [8.804827, 0.001442, 4.653122], [8.807495, 1.697754, 6.960233], [8.804827, 0.001442, 9.267344], [8.767428, 1.720887, 11.56051], [7.326151, 2.553009, 0.004883], [7.329053, 4.234782, 2.324373], [7.330873, 2.550283, 4.655652], [7.343811, 4.243302, 6.960233], [7.330873, 2.550283, 9.264814], [7.329053, 4.234782, 11.596093], [5.871144, 5.073155, 0.004883], [5.871144, 6.737399, 2.359956], [5.871144, 5.078607, 4.655652], [5.871144, 6.783664, 6.960233], [5.871144, 5.078607, 9.264814], [5.871144, 6.737399, 11.56051], [4.406136, 7.580975, 0.004883], [4.375398, 9.307812, 2.386563], [4.40076, 7.629509, 4.653122], [4.411649, 9.328741, 6.960233], [4.40076, 7.629509, 9.267344], [4.375398, 9.307812, 11.533903]]}}, {"cell": "close-packed stack, pure, with no fault", "k_mesh": [15, 15, 6], "energy_eV": -60104.81700104462, "stress_GPa": [[-0.0911, -0.0, 0.0], [-0.0, -0.0911, 0.0], [0.0, 0.0, -0.0926]], "total_site_moment_bohr_magnetons": 0.0, "start_made_by": "the ideal lattice", "start_angstrom": {"symbols": ["Ti", "Ti", "Ti", "Ti", "Ti", "Ti", "Ti", "Ti", "Ti", "Ti", "Ti", "Ti", "Ti", "Ti", "Ti", "Ti", "Ti", "Ti", "Ti", "Ti", "Ti", "Ti", "Ti", "Ti"], "cell": [[5.87, 0.0, 0.0], [2.935, 5.083569, 0.0], [0.0, 0.0, 13.911]], "positions": [[0.0, 0.0, 0.0], [7.3375, 4.236308, 2.3185], [1.4675, 2.541785, 0.0], [5.87, 1.694523, 2.3185], [2.935, 0.0, 0.0], [4.4025, 4.236308, 2.3185], [4.4025, 2.541785, 0.0], [2.935, 1.694523, 2.3185], [0.0, 0.0, 4.637], [7.3375, 4.236308, 6.9555], [1.4675, 2.541785, 4.637], [5.87, 1.694523, 6.9555], [2.935, 0.0, 4.637], [4.4025, 4.236308, 6.9555], [4.4025, 2.541785, 4.637], [2.935, 1.694523, 6.9555], [0.0, 0.0, 9.274], [7.3375, 4.236308, 11.5925], [1.4675, 2.541785, 9.274], [5.87, 1.694523, 11.5925], [2.935, 0.0, 9.274], [4.4025, 4.236308, 11.5925], [4.4025, 2.541785, 9.274], [2.935, 1.694523, 11.5925]]}, "relaxed_by_dft_angstrom": {"symbols": ["Ti", "Ti", "Ti", "Ti", "Ti", "Ti", "Ti", "Ti", "Ti", "Ti", "Ti", "Ti", "Ti", "Ti", "Ti", "Ti", "Ti", "Ti", "Ti", "Ti", "Ti", "Ti", "Ti", "Ti"], "cell": [[5.87, 0.0, 0.0], [2.935, 5.083569, 0.0], [0.0, 0.0, 13.911]], "positions": [[-0.0, 0.0, 0.0], [7.3375, 4.236308, 2.3185], [1.4675, 2.541785, 0.0], [5.87, 1.694523, 2.3185], [2.935, 0.0, 0.0], [4.4025, 4.236308, 2.3185], [4.4025, 2.541785, 0.0], [2.935, 1.694523, 2.3185], [-0.0, 0.0, 4.637], [7.3375, 4.236308, 6.9555], [1.4675, 2.541785, 4.637], [5.87, 1.694523, 6.9555], [2.935, 0.0, 4.637], [4.4025, 4.236308, 6.9555], [4.4025, 2.541785, 4.637], [2.935, 1.694523, 6.9555], [-0.0, 0.0, 9.274], [7.3375, 4.236308, 11.5925], [1.4675, 2.541785, 9.274], [5.87, 1.694523, 11.5925], [2.935, 0.0, 9.274], [4.4025, 4.236308, 11.5925], [4.4025, 2.541785, 9.274], [2.935, 1.694523, 11.5925]]}}, {"cell": "close-packed stack, pure, with a fault", "k_mesh": [15, 15, 6], "energy_eV": -60104.166062664975, "stress_GPa": [[0.0061, 0.0, -0.0003], [0.0, 0.0061, 0.0002], [-0.0003, 0.0002, -1.2946]], "total_site_moment_bohr_magnetons": 0.0, "start_made_by": "the ideal lattice", "start_angstrom": {"symbols": ["Ti", "Ti", "Ti", "Ti", "Ti", "Ti", "Ti", "Ti", "Ti", "Ti", "Ti", "Ti", "Ti", "Ti", "Ti", "Ti", "Ti", "Ti", "Ti", "Ti", "Ti", "Ti", "Ti", "Ti"], "cell": [[5.87, 0.0, 0.0], [2.935, 5.083569, 0.0], [-1.4675, 0.847262, 13.911]], "positions": [[0.0, 0.0, 0.0], [7.3375, 4.236308, 2.3185], [1.4675, 2.541785, 0.0], [5.87, 1.694523, 2.3185], [2.935, 0.0, 0.0], [4.4025, 4.236308, 2.3185], [4.4025, 2.541785, 0.0], [2.935, 1.694523, 2.3185], [2.935, 5.083569, 4.637], [1.4675, 4.236308, 6.9555], [1.4675, 2.541785, 4.637], [-0.0, 1.694523, 6.9555], [5.87, 5.083569, 4.637], [4.4025, 4.236308, 6.9555], [4.4025, 2.541785, 4.637], [2.935, 1.694523, 6.9555], [2.935, 5.083569, 9.274], [1.4675, 4.236308, 11.5925], [1.4675, 2.541785, 9.274], [-0.0, 1.694523, 11.5925], [5.87, 5.083569, 9.274], [4.4025, 4.236308, 11.5925], [4.4025, 2.541785, 9.274], [2.935, 1.694523, 11.5925]]}, "relaxed_by_dft_angstrom": {"symbols": ["Ti", "Ti", "Ti", "Ti", "Ti", "Ti", "Ti", "Ti", "Ti", "Ti", "Ti", "Ti", "Ti", "Ti", "Ti", "Ti", "Ti", "Ti", "Ti", "Ti", "Ti", "Ti", "Ti", "Ti"], "cell": [[5.87, 0.0, 0.0], [2.935, 5.083569, 0.0], [-1.4675, 0.847262, 13.911]], "positions": [[0.000113, -6.5e-05, 0.008602], [7.337815, 4.236126, 2.331054], [1.467613, 2.541719, 0.008602], [5.870315, 1.694342, 2.331054], [2.935113, -6.5e-05, 0.008602], [4.402815, 4.236126, 2.331054], [4.402613, 2.541719, 0.008602], [2.935315, 1.694342, 2.331054], [2.935317, 5.083386, 4.650367], [1.467183, 4.236491, 6.942133], [1.467817, 2.541601, 4.650367], [-0.000317, 1.694707, 6.942133], [5.870317, 5.083386, 4.650367], [4.402183, 4.236491, 6.942133], [4.402817, 2.541601, 4.650367], [2.934683, 1.694707, 6.942133], [2.934685, 5.083751, 9.261446], [1.467387, 4.236373, 11.583898], [1.467185, 2.541966, 9.261446], [-0.000113, 1.694589, 11.583898], [5.869685, 5.083751, 9.261446], [4.402387, 4.236373, 11.583898], [4.402185, 2.541966, 9.261446], [2.934887, 1.694589, 11.583898]]}}, {"cell": "close-packed stack, one Bi, with no fault", "k_mesh": [15, 15, 6], "energy_eV": -70011.73496278857, "stress_GPa": [[0.2524, -0.0, -0.0], [-0.0, 0.2524, -0.0], [-0.0, -0.0, -0.326]], "total_site_moment_bohr_magnetons": 0.0, "start_made_by": "the ideal lattice", "start_angstrom": {"symbols": ["Bi", "Ti", "Ti", "Ti", "Ti", "Ti", "Ti", "Ti", "Ti", "Ti", "Ti", "Ti", "Ti", "Ti", "Ti", "Ti", "Ti", "Ti", "Ti", "Ti", "Ti", "Ti", "Ti", "Ti"], "cell": [[5.902, 0.0, 0.0], [2.951, 5.111282, 0.0], [0.0, 0.0, 13.986]], "positions": [[0.0, 0.0, 0.0], [7.3775, 4.259402, 2.331], [1.4755, 2.555641, 0.0], [5.902, 1.703761, 2.331], [2.951, 0.0, 0.0], [4.4265, 4.259402, 2.331], [4.4265, 2.555641, 0.0], [2.951, 1.703761, 2.331], [0.0, 0.0, 4.662], [7.3775, 4.259402, 6.993], [1.4755, 2.555641, 4.662], [5.902, 1.703761, 6.993], [2.951, 0.0, 4.662], [4.4265, 4.259402, 6.993], [4.4265, 2.555641, 4.662], [2.951, 1.703761, 6.993], [0.0, 0.0, 9.324], [7.3775, 4.259402, 11.655], [1.4755, 2.555641, 9.324], [5.902, 1.703761, 11.655], [2.951, 0.0, 9.324], [4.4265, 4.259402, 11.655], [4.4265, 2.555641, 9.324], [2.951, 1.703761, 11.655]]}, "relaxed_by_dft_angstrom": {"symbols": ["Bi", "Ti", "Ti", "Ti", "Ti", "Ti", "Ti", "Ti", "Ti", "Ti", "Ti", "Ti", "Ti", "Ti", "Ti", "Ti", "Ti", "Ti", "Ti", "Ti", "Ti", "Ti", "Ti", "Ti"], "cell": [[5.902, 0.0, 0.0], [2.951, 5.111282, 0.0], [0.0, 0.0, 13.986]], "positions": [[-0.0, 0.0, -0.0], [7.344483, 4.240339, 2.397067], [1.494035, 2.54494, -0.0], [5.902, 1.741886, 2.397067], [2.951, 0.021402, -0.0], [4.459517, 4.240339, 2.397067], [4.407965, 2.54494, -0.0], [2.951, 1.703761, 2.439226], [-0.0, 0.0, 4.637261], [7.389511, 4.266336, 6.993], [1.466562, 2.560801, 4.685275], [5.902, 1.689892, 6.993], [2.951, -0.01032, 4.685275], [4.414489, 4.266336, 6.993], [4.435438, 2.560801, 4.685275], [2.951, 1.703761, 6.993], [-0.0, 0.0, 9.348739], [7.344483, 4.240339, 11.588933], [1.466562, 2.560801, 9.300725], [5.902, 1.741886, 11.588933], [2.951, -0.01032, 9.300725], [4.459517, 4.240339, 11.588933], [4.435438, 2.560801, 9.300725], [2.951, 1.703761, 11.546774]]}}, {"cell": "close-packed stack, one Bi in layer 1 from a fault", "k_mesh": [15, 15, 6], "energy_eV": -70011.58480540277, "stress_GPa": [[0.5221, 0.0075, -0.0146], [0.0075, 0.5307, 0.0084], [-0.0146, 0.0084, -0.9364]], "total_site_moment_bohr_magnetons": 0.0, "start_made_by": "the ideal lattice", "start_angstrom": {"symbols": ["Bi", "Ti", "Ti", "Ti", "Ti", "Ti", "Ti", "Ti", "Ti", "Ti", "Ti", "Ti", "Ti", "Ti", "Ti", "Ti", "Ti", "Ti", "Ti", "Ti", "Ti", "Ti", "Ti", "Ti"], "cell": [[5.902, 0.0, 0.0], [2.951, 5.111282, 0.0], [-1.4755, 0.85188, 13.986]], "positions": [[0.0, 0.0, 0.0], [7.3775, 4.259402, 2.331], [1.4755, 2.555641, 0.0], [5.902, 1.703761, 2.331], [2.951, 0.0, 0.0], [4.4265, 4.259402, 2.331], [4.4265, 2.555641, 0.0], [2.951, 1.703761, 2.331], [2.951, 5.111282, 4.662], [1.4755, 4.259402, 6.993], [1.4755, 2.555641, 4.662], [0.0, 1.703761, 6.993], [5.902, 5.111282, 4.662], [4.4265, 4.259402, 6.993], [4.4265, 2.555641, 4.662], [2.951, 1.703761, 6.993], [2.951, 5.111282, 9.324], [1.4755, 4.259402, 11.655], [1.4755, 2.555641, 9.324], [0.0, 1.703761, 11.655], [5.902, 5.111282, 9.324], [4.4265, 4.259402, 11.655], [4.4265, 2.555641, 9.324], [2.951, 1.703761, 11.655]]}, "relaxed_by_dft_angstrom": {"symbols": ["Bi", "Ti", "Ti", "Ti", "Ti", "Ti", "Ti", "Ti", "Ti", "Ti", "Ti", "Ti", "Ti", "Ti", "Ti", "Ti", "Ti", "Ti", "Ti", "Ti", "Ti", "Ti", "Ti", "Ti"], "cell": [[5.902, 0.0, 0.0], [2.951, 5.111282, 0.0], [-1.4755, 0.85188, 13.986]], "positions": [[-0.000292, 0.000169, -0.028267], [7.359655, 4.246467, 2.390537], [1.485869, 2.549655, 0.025878], [5.904279, 1.725682, 2.390537], [2.950874, 0.009949, 0.026312], [4.446326, 4.247955, 2.386307], [4.417821, 2.550776, 0.026312], [2.95135, 1.703559, 2.47289], [2.953213, 5.110004, 4.633399], [1.481291, 4.264004, 6.980427], [1.466765, 2.560684, 4.699134], [-0.00109, 1.696445, 6.980427], [5.901168, 5.099886, 4.695686], [4.42099, 4.262583, 6.969244], [4.435954, 2.56206, 4.695686], [2.951811, 1.703292, 7.000314], [2.940394, 5.117405, 9.299941], [1.474458, 4.220258, 11.589422], [1.475553, 2.555611, 9.315318], [0.033378, 1.724235, 11.589422], [5.913742, 5.118861, 9.303724], [4.424328, 4.260656, 11.517718], [4.425808, 2.541682, 9.303724], [2.912355, 1.726072, 11.595908]]}}, {"cell": "close-packed stack, one Bi in layer 2 from a fault", "k_mesh": [15, 15, 6], "energy_eV": -70011.36787299454, "stress_GPa": [[0.3573, -0.0117, -0.004], [-0.0117, 0.3437, 0.0023], [-0.004, 0.0023, -1.1052]], "total_site_moment_bohr_magnetons": 0.0, "start_made_by": "the ideal lattice", "start_angstrom": {"symbols": ["Ti", "Bi", "Ti", "Ti", "Ti", "Ti", "Ti", "Ti", "Ti", "Ti", "Ti", "Ti", "Ti", "Ti", "Ti", "Ti", "Ti", "Ti", "Ti", "Ti", "Ti", "Ti", "Ti", "Ti"], "cell": [[5.902, 0.0, 0.0], [2.951, 5.111282, 0.0], [-1.4755, 0.85188, 13.986]], "positions": [[0.0, 0.0, 0.0], [7.3775, 4.259402, 2.331], [1.4755, 2.555641, 0.0], [5.902, 1.703761, 2.331], [2.951, 0.0, 0.0], [4.4265, 4.259402, 2.331], [4.4265, 2.555641, 0.0], [2.951, 1.703761, 2.331], [2.951, 5.111282, 4.662], [1.4755, 4.259402, 6.993], [1.4755, 2.555641, 4.662], [0.0, 1.703761, 6.993], [5.902, 5.111282, 4.662], [4.4265, 4.259402, 6.993], [4.4265, 2.555641, 4.662], [2.951, 1.703761, 6.993], [2.951, 5.111282, 9.324], [1.4755, 4.259402, 11.655], [1.4755, 2.555641, 9.324], [0.0, 1.703761, 11.655], [5.902, 5.111282, 9.324], [4.4265, 4.259402, 11.655], [4.4265, 2.555641, 9.324], [2.951, 1.703761, 11.655]]}, "relaxed_by_dft_angstrom": {"symbols": ["Ti", "Bi", "Ti", "Ti", "Ti", "Ti", "Ti", "Ti", "Ti", "Ti", "Ti", "Ti", "Ti", "Ti", "Ti", "Ti", "Ti", "Ti", "Ti", "Ti", "Ti", "Ti", "Ti", "Ti"], "cell": [[5.902, 0.0, 0.0], [2.951, 5.111282, 0.0], [-1.4755, 0.85188, 13.986]], "positions": [[0.035443, 0.021483, -0.060685], [7.378645, 4.258741, 2.307483], [1.474617, 2.514205, -0.060685], [5.884325, 1.713966, 2.365989], [2.915281, 0.020623, -0.061513], [4.428023, 4.237411, 2.365327], [4.426439, 2.555677, -0.089786], [2.970806, 1.713438, 2.365327], [2.973411, 5.124774, 4.72548], [1.475551, 4.259372, 6.957769], [1.475021, 2.529487, 4.72548], [0.008267, 1.698988, 7.007072], [5.87888, 5.124631, 4.724582], [4.426106, 4.268488, 7.006088], [4.426787, 2.555476, 4.770382], [2.942935, 1.699559, 7.006088], [2.944253, 5.109566, 9.306397], [1.469659, 4.262774, 11.639588], [1.473613, 2.562342, 9.306397], [-0.001399, 1.704568, 11.651153], [5.90791, 5.10787, 9.307592], [4.431246, 4.260847, 11.638882], [4.42806, 2.554741, 9.316712], [2.952121, 1.698928, 11.638882]]}}, {"cell": "close-packed stack, one Bi in layer 3 from a fault", "k_mesh": [15, 15, 6], "energy_eV": -70011.12430302134, "stress_GPa": [[0.4993, -0.0277, -0.008], [-0.0277, 0.4672, 0.0046], [-0.008, 0.0046, -1.5758]], "total_site_moment_bohr_magnetons": 0.0, "start_made_by": "the ideal lattice", "start_angstrom": {"symbols": ["Ti", "Ti", "Ti", "Ti", "Ti", "Ti", "Ti", "Ti", "Bi", "Ti", "Ti", "Ti", "Ti", "Ti", "Ti", "Ti", "Ti", "Ti", "Ti", "Ti", "Ti", "Ti", "Ti", "Ti"], "cell": [[5.902, 0.0, 0.0], [2.951, 5.111282, 0.0], [-1.4755, 0.85188, 13.986]], "positions": [[0.0, 0.0, 0.0], [7.3775, 4.259402, 2.331], [1.4755, 2.555641, 0.0], [5.902, 1.703761, 2.331], [2.951, 0.0, 0.0], [4.4265, 4.259402, 2.331], [4.4265, 2.555641, 0.0], [2.951, 1.703761, 2.331], [2.951, 5.111282, 4.662], [1.4755, 4.259402, 6.993], [1.4755, 2.555641, 4.662], [0.0, 1.703761, 6.993], [5.902, 5.111282, 4.662], [4.4265, 4.259402, 6.993], [4.4265, 2.555641, 4.662], [2.951, 1.703761, 6.993], [2.951, 5.111282, 9.324], [1.4755, 4.259402, 11.655], [1.4755, 2.555641, 9.324], [0.0, 1.703761, 11.655], [5.902, 5.111282, 9.324], [4.4265, 4.259402, 11.655], [4.4265, 2.555641, 9.324], [2.951, 1.703761, 11.655]]}, "relaxed_by_dft_angstrom": {"symbols": ["Ti", "Ti", "Ti", "Ti", "Ti", "Ti", "Ti", "Ti", "Bi", "Ti", "Ti", "Ti", "Ti", "Ti", "Ti", "Ti", "Ti", "Ti", "Ti", "Ti", "Ti", "Ti", "Ti", "Ti"], "cell": [[5.902, 0.0, 0.0], [2.951, 5.111282, 0.0], [-1.4755, 0.85188, 13.986]], "positions": [[0.001089, -0.000629, 0.04406], [7.337824, 4.231975, 2.27859], [1.463551, 2.56254, -0.026398], [5.905915, 1.751834, 2.27859], [2.951441, -0.016188, -0.019363], [4.46804, 4.235419, 2.282658], [4.44074, 2.563354, -0.019363], [2.948997, 1.704918, 2.234903], [2.946556, 5.113848, 4.656225], [1.447931, 4.239058, 7.047901], [1.492027, 2.546099, 4.685563], [0.003834, 1.737808, 7.047901], [5.898786, 5.132661, 4.685201], [4.456659, 4.241989, 7.042279], [4.406378, 2.547735, 4.685201], [2.948376, 1.705276, 7.091501], [2.949076, 5.112393, 9.281198], [1.48563, 4.275445, 11.644497], [1.467547, 2.560233, 9.344686], [-0.008829, 1.686966, 11.644497], [5.90471, 5.104449, 9.331615], [4.416486, 4.265183, 11.618193], [4.433773, 2.556711, 9.331615], [2.95946, 1.698876, 11.668246]]}}], "run_times": ["r²SCAN lattice constants in the DFT code (2 atoms): 86 s on 16 vCPUs (Intel Xeon).", "r²SCAN equation of state in the DFT code (2 atoms): 23 s on 16 vCPUs (Intel Xeon).", "vibrations with the learned potential PET-MAD (96 atoms): 45 s on 16 vCPUs (AMD EPYC).", "search for sites, and vibrations, with the learned potential PET-MAD (96 atoms): 107 s on 16 vCPUs (AMD EPYC).", "r²SCAN relaxation, 4 runs (24 to 96 atoms): 23 to 286 s each on 16 vCPUs (AMD EPYC, Intel Xeon).", "r²SCAN relaxation, 4 runs (24 atoms): 325 to 924 s each on 60 vCPUs (AMD EPYC).", "search for states of lower symmetry with the learned potential PET-MAD (24 atoms): 24 s on 16 vCPUs (AMD EPYC)."]}